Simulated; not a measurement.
{"formula": "La2Rh4PtSb3", "space_group": "P-4m2", "property": "plasma frequency and Fermi velocity", "method": {"name": "r²SCAN", "program": "The DFT code and BoltzTraP2 26.3.1", "known_error": "In our tests on 28 metals, its plasma frequencies missed the measured ones by 13% in the median and were mostly too high, most of all in the magnets Fe and FeSn, at 1.7 and 2.6 times the measured."}, "notes": ["BoltzTraP2 interpolated the bands from 105 irreducible k-points. The sums over the Fermi surface are at 300 K, without spin–orbit coupling. The plasma frequency is Drude's, unscreened. All electrons are taken to have one mean free path λ, which isn't calculated. Correlations that make electrons heavier are left out."], "values": {"plasma_frequency_eV": 3.23, "rms_fermi_velocity_1e5_m_per_s": 3.89, "resistivity_times_mean_free_path_1e-16_ohm_m2": 20.6, "lowest_plasma_frequency_eV": 2.14, "highest_plasma_frequency_eV": 3.66, "resistivity_times_mean_free_path_along_best_axis_1e-16_ohm_m2": 16.6, "resistivity_times_mean_free_path_along_worst_axis_1e-16_ohm_m2": 40.5}, "structure": {"cell": {"a": 4.226, "c": 11.71}, "sites": [["La", "2g", 0, 0.5, 0.2733], ["Rh", "1a", 0, 0, 0], ["Rh", "1b", 0.5, 0.5, 0], ["Rh", "2g", 0, 0.5, 0.6542], ["Pt", "1c", 0.5, 0.5, 0.5], ["Sb", "1d", 0, 0, 0.5], ["Sb", "2g", 0, 0.5, 0.8711]], "relaxed_in": "r²SCAN", "starting_structure": "a calculated one from the Alexandria database"}, "ground_state": {"method": "r²SCAN", "program": "dft", "energy_above_hull_meV_per_atom": 51, "magnetic_order": "none"}, "notes_on_the_results": {"notes": ["The plasma frequency is 3.66 eV in the ab plane and 2.14 along c, with a root mean square of 3.23. On their own k-mesh, these sums have 0.55 states per eV and atom at the Fermi level.", "The resistivity times λ is 16.6 × 10⁻¹⁶ Ω m² in the ab plane and 40.5 along c, with a harmonic mean of 20.6."]}, "run_times": {"this_property": ["r²SCAN single point with band energies (10 atoms, 256 k-points, bands at 50 k-points): 25 s on 4 vCPUs (AMD EPYC).", "r²SCAN single point with band energies, 2 runs (10 atoms, 256 k-points): 15 s (bands at 105 k-points) and 39 s (bands at 320 k-points) on 16 vCPUs (Intel Xeon).", "BoltzTraP2, band interpolation and Boltzmann transport, 2 runs (10 atoms, 7 bands): 3 s (50 irreducible k-points) and 4 s (105 irreducible k-points) on 4 vCPUs (AMD EPYC).", "Together these used 17 vCPU-minutes."]}}